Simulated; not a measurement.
{"formula": "Na2TlPuO6", "space_group": "P2_1/c", "property": "magnetic ground state among collinear orders", "method": {"name": "r²SCAN", "program": "dft", "known_error": "On compounds of Ce, Yb and the actinides in our tests, it told rightly whether a magnet has a net moment or is an antiferromagnet in 29 of 41, and gave moments to 30 of 43 that have no magnetic order."}, "notes": ["The moments are spins alone, and a site's is that within a sphere whose radius is about 0.4 of its atom's shortest bond.", "A label such as O2 counts that element's sites, in the structure's order.", "The values with spin–orbit coupling rest on a further run, with no atom moved and the spins started along c. All the others leave it out. A small change in an actinide's spin doesn't show that the coupling matters little.", "A partly filled 5f shell has several states in r²SCAN, and a calculation can end in one that is up to 0.1 eV per atom above the lowest, with another gap and another ranking of the magnetic orders.", "The moments on plutonium are the spins alone, without the orbital moment, which opposes the spin and is usually as large or larger. The real moments on plutonium, and their order, may be quite different, or they may vanish.", "r²SCAN puts the filled 5f levels of plutonium too high and the empty ones too low, so the real gap may be much wider than r²SCAN's, as it was by 1.5 to 2 eV in our tests of three dioxides.", "With spin–orbit coupling a gap in r²SCAN is usually too narrow, so it needn't be nearer the real one than the gap without."], "caution": "Some of these results are doubtful; see the notes after them.", "values": {"magnetic_order": "antiferromagnetic", "kind_of_order_is_decided_in_this_method": true, "net_moment_μB_per_formula_unit": 0.0, "site_moments_μB": {"Pu": [1.06, -1.06], "O2": [0.05, -0.05], "O3": [0.06, -0.06]}, "with_spin_orbit": {"sizes_of_spin_moments_μB": {"Pu": 0.99}}, "without_it_on_the_same_k_points": {"sizes_of_spin_moments_μB": {"Pu": 1.06}}, "list_of_orders": [{"order": "the ground state's order (spins opposed in all of the Pu–Pu pairs at 5.72 Å, 2/3 at 5.75 Å and half at 5.86 Å)", "energy_meV_per_magnetic_atom": -0.8}, {"order": "spins opposed in all of the Pu–Pu pairs at 5.72 Å, none at 5.75 Å and all at 5.86 Å", "energy_meV_per_magnetic_atom": -0.4}, {"order": "spins opposed in none of the Pu–Pu pairs at 5.72 Å, 2/3 at 5.75 Å and half at 5.86 Å", "energy_meV_per_magnetic_atom": -0.4}, {"order": "spins opposed in all of the Pu–Pu pairs at 5.72 Å, 1/3 at 5.75 Å and half at 5.86 Å", "energy_meV_per_magnetic_atom": -0.2}, {"order": "parallel spins", "energy_meV_per_magnetic_atom": 0}]}, "structure": {"cell": {"a": 5.722, "b": 5.752, "c": 9.953, "beta": 123.49}, "sites": [["Na", "4e", 0.2171, 0.0394, 0.7335], ["Tl", "2a", 0, 0, 0], ["Pu", "2d", 0.5, 0, 0.5], ["O", "4e", 0.1421, 0.209, 0.4519], ["O", "4e", 0.2556, 0.7365, 0.4221], ["O", "4e", 0.3968, 0.0639, 0.2846]], "relaxed_in": "r²SCAN", "starting_structure": "a calculated one from the Alexandria database"}, "ground_state": {"method": "r²SCAN", "program": "dft", "energy_above_hull_meV_per_atom": 48}, "notes_on_the_results": {"notes": ["By their coarse meshes of k-points, the list's energies can be several meV off.", "The lowest orders that were compared lie within 1 meV per magnetic atom of each other, so in this method the crystal would order only below about 10 K, if at all, unless other pairs of spins couple more strongly.", "Spins are opposed in all of the Pu–Pu pairs at 5.72 Å and in 2/3 at 5.75 Å. The spins form alternating (1 1 −1) layers, 4.1 Å apart.", "This is the lowest state found from nine collinear starts. The list's distances and energies, per Pu, are from rougher runs with fewer k-points, on the structure relaxed from parallel spins. With the full k-points, and relaxed only where that promised a gain, this state lies 0.8 meV per Pu below parallel spins. Relaxing this order promised next to no gain, so its structure is the one to which the parallel start relaxed. The list leaves out further states, from −0.2 up.", "The ground state's band edges weren't searched for again with spin–orbit coupling, so its gap with that may be too wide."]}}